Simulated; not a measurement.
{"formula": "Pt2CuAg", "space_group": "R3m", "property": "Bader charges", "method": {"name": "r²SCAN, with Bader's analysis of the density", "program": "our DFT code", "known_error": "In our tests on over 100 crystals, our DFT code's and VASP's mean charges of an element differed by 0.01 e in the median, and by about 0.3 e at most, in perchlorates, where our DFT code's match a calculation with all the electrons."}, "notes": ["A Bader charge is not an oxidation state: in a salt it's usually smaller, and in an alloy it also counts how the atoms share the space.", "Our own script averages the atoms' charges, and gives any maximum of the density on a bond between two like atoms of a non-metal or metalloid to those atoms.", "Electrons between the atoms, as in an electride, count as an atom's unless the density has a maximum there.", "The values leave out spin–orbit coupling."], "caution": "The crystal's structure or ground state is in some doubt; see the notes after the results.", "structure": {"cell": {"a": 2.757, "c": 27.064}, "sites": [["Pt", "3a", 0, 0, 0], ["Pt", "3a", 0, 0, 0.179], ["Cu", "3a", 0, 0, 0.5896], ["Ag", "3a", 0, 0, 0.4226]], "relaxed_in": "r²SCAN", "starting_structure": "a calculated one from the Alexandria database"}, "values": {"mean_charges_e": {"Pt": -0.29, "Cu": 0.37, "Ag": 0.2}, "mean_basin_volumes_Å3": {"Pt": 16.9, "Cu": 10.8, "Ag": 14.7}}, "ground_state": {"method": "r²SCAN", "program": "our DFT code", "energy_above_hull_meV_per_atom": 8, "magnetic_order": "none"}, "notes_on_the_results": {"notes": ["The remaining notes are on the crystal's structure and ground state.", "Another structure of this formula, one from Alexandria in space group R-3m, lies 6 meV per atom below the crystal."]}, "run_times": {"this_property": ["Our DFT code, r²SCAN single point with Bader charges (4 atoms, 3,456 k-points): 33 s on 4 vCPUs (Intel Xeon)."]}}